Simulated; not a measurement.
{"material": "amorphous SiO₂/largely crystalline HfO₂ with an oxide layer of 75% Rb and 25% Ti", "family": "dipole layers between amorphous silica and largely crystalline hafnia", "design": {"dopant": "Ti", "codopant": "Rb", "share": 75}, "added_cations_1e14_per_cm2": {"Rb": 5.44, "Ti": 1.81}, "method": "Learned potentials made this structure. NEP89 quenched the two films, and PET-MAD relaxed them, and then, with every mass set to 25 u, melted the middle of the stack at 5000 K, held it at 3200 K for 4.5 ps, cooled it to 1400 K in 9 ps and then to 100 K, and relaxed it. r²SCAN at 500 eV (PAW, Γ point, dipole correction) then relaxed it for up to 12 steps, towards 0.12 eV/Å. Atoms tagged 0 stayed where the potentials put them, and those tagged 2 moved as one body. The undoped stacks' and crystalline oxides' values were calculated beforehand in the DFT code, with the same PAW files. A threshold shift is the vacuum step of a blank, which is the same stack with a layer of HfO₂, less this stack's.", "check_against_measurements": "This method missed its check: for six elements, differences between mean shifts were 0.32 V off, where 0.25 was allowed and predicting no change gives 0.44. That supports a large change's direction, and not its size. The other quantities are unchecked. No measured shift was compared for Rb. Measured with Ti alone, in other stacks: about +0.25 V for 1 nm of its oxide (Maeng et al., Applied Physics Letters 96, 082905, 2010).", "limits": "There is no silicon channel, gate metal or fixed charge, and the layer was put at the interface by hand. The potentials have no explicit long-range electrostatics. PET-MAD's energies favour large dipoles more than r²SCAN's do, so it probably exaggerates differences between layers. The slab's free faces can set its gap. The melt's height is fixed by an assumed volume for each oxide, which the added thickness mostly repeats.", "note": "This is one small glass. Its step scatters from glass to glass by 0.6 to 1.2 V, depending on the layer, so only the mean of many is a prediction. A state's shares are as the DFT code divides it among the atoms, and another division would give other shares.", "zero_of_the_shifts": "The blank only adds HfO₂ to HfO₂, which should shift nothing, yet its vacuum step lies 0.26 ± 0.05 V from that of the stack with no layer, for an unknown cause. So the zero of these shifts is unsure by about that much, and those from the blank were mostly more negative than the measured ones.", "threshold_shift_of_all_cells_V": {"mean": -1.564, "standard_error": 0.106, "cells": 126, "mean_from_the_stack_with_no_layer": -1.302}, "r2SCAN": {"vacuum_step_hafnia_less_silica_eV": -0.718, "slab_gap_eV": 3.673, "highest_filled_state_shares": {"O": 0.93, "Si": 0.05, "Hf": 0.0, "Rb": 0.01, "Ti": 0.0}, "lowest_empty_state_shares": {"O": 0.2, "Si": 0.01, "Hf": 0.04, "Rb": 0.0, "Ti": 0.74}, "threshold_shift_V": -0.807, "largest_force_left_eV_per_angstrom": 0.102, "dopants": {"Rb": {"effective_coordination_number": 5.47, "oxygen_bond_angstrom": 2.907, "share_of_its_oxygens_on_Si": 0.69, "share_of_its_oxygens_on_Hf": 0.38}, "Ti": {"effective_coordination_number": 4.11, "oxygen_bond_angstrom": 1.848, "share_of_its_oxygens_on_Si": 0.22, "share_of_its_oxygens_on_Hf": 0.67}}, "Si_O_Si_bridges": 44, "oxygens_on_one_Si": 8, "O_O_bonds": 0}, "structure_from_the_learned_potentials": {"cell_angstrom": [10.5, 10.5, 29.0], "elements": "O Si Si O O O Si O O O O Si O Si Si O Si Si O O O Si Si O O O O O O O O O Si O O O Si Si O O O Si O O O O Si O Si O Si O O O O Si O O Si Si O O Si Si O O Si O Si O O O Hf O O Hf O O Hf O O O Hf Hf Hf O O Hf O O Hf O O Hf O O O Hf O O O O O O Hf Hf O O O O O O O O O O O Hf Hf O O O O O O Hf Hf O O Hf O O Hf Hf Hf O O O O Hf O Hf Hf Hf O O O O Rb Rb O Rb Rb Rb Ti O Rb Ti O", "tags": "110111100111101011111011101101111001010000000011000001100111110010010000122122112221122122111222111111122111211212221221112122122211222221111221111111111111111", "positions_angstrom": [[1.1, 2.404, 9.628], [2.06, 8.428, 9.177], [0.545, 3.571, 8.671], [2.3, 3.888, 13.466], [0.17, 4.705, 9.784], [9.005, 2.642, 10.377], [4.023, 0.941, 11.675], [4.433, 6.752, 5.084], [5.133, 9.379, 5.58], [5.964, 9.482, 9.789], [4.842, 5.486, 9.301], [9.831, 5.831, 10.657], [8.502, 9.179, 10.288], [8.955, 9.348, 6.72], [6.559, 1.566, 12.8], [5.259, 4.156, 5.14], [4.383, 8.676, 15.412], [7.053, 9.497, 10.975], [4.929, 8.09, 14.004], [4.361, 1.077, 10.073], [8.659, 5.004, 11.514], [8.358, 6.497, 7.974], [4.801, 8.368, 12.393], [7.37, 2.954, 12.401], [2.559, 1.464, 12.07], [4.256, 7.725, 7.521], [8.949, 6.58, 9.465], [4.098, 7.374, 16.341], [6.817, 6.023, 7.898], [6.638, 1.198, 14.344], [2.194, 6.088, 18.225], [7.16, 0.412, 11.784], [4.727, 10.286, 9.149], [9.848, 2.943, 7.696], [9.446, 10.3, 7.934], [5.483, 9.695, 16.006], [4.066, 5.213, 5.518], [1.761, 2.456, 13.138], [5.896, 3.523, 7.55], [5.955, 1.586, 5.624], [10.474, 4.151, 5.407], [6.244, 3.152, 6.004], [1.408, 8.662, 7.757], [2.59, 8.597, 5.517], [10.284, 9.016, 5.795], [8.441, 7.936, 7.294], [7.934, 3.648, 11.039], [10.241, 0.466, 10.549], [6.064, 0.06, 6.238], [7.864, 3.404, 5.818], [1.165, 8.214, 6.224], [2.559, 4.74, 5.07], [1.379, 4.453, 7.573], [5.038, 1.955, 12.409], [0.653, 8.822, 9.947], [1.242, 4.994, 6.022], [0.971, 6.608, 6.053], [2.576, 6.851, 9.175], [10.45, 2.028, 10.77], [9.834, 9.778, 9.534], [3.319, 9.448, 9.289], [6.87, 4.043, 9.878], [9.262, 3.897, 6.482], [3.867, 6.323, 8.311], [3.855, 7.315, 11.751], [5.434, 0.229, 7.738], [4.122, 8.143, 5.923], [0.176, 6.645, 11.68], [6.134, 4.733, 8.611], [9.126, 5.378, 7.124], [7.634, 10.082, 6.081], [3.843, 5.244, 7.117], [1.991, 10.264, 19.735], [5.599, 7.61, 22.113], [5.598, 10.334, 21.92], [0.596, 7.372, 18.543], [9.099, 7.61, 22.112], [7.351, 5.124, 23.874], [0.297, 2.363, 18.668], [7.374, 1.053, 20.24], [9.101, 10.333, 21.92], [0.348, 2.683, 23.924], [9.099, 3.831, 23.501], [9.028, 10.145, 19.718], [3.936, 7.252, 18.329], [3.848, 5.124, 23.875], [9.097, 2.359, 22.112], [5.704, 10.309, 19.776], [3.848, 7.932, 23.927], [7.348, 2.682, 23.93], [9.119, 4.922, 19.762], [3.898, 6.31, 20.249], [3.958, 3.75, 19.684], [9.1, 9.08, 23.503], [0.349, 7.932, 23.926], [0.35, 10.375, 23.877], [5.978, 0.838, 18.088], [2.045, 0.479, 15.987], [7.412, 8.979, 20.168], [0.312, 3.674, 20.191], [8.798, 8.499, 14.81], [9.131, 1.054, 18.245], [0.339, 0.989, 20.271], [0.348, 5.125, 23.875], [2.1, 3.83, 23.501], [7.505, 2.274, 18.364], [5.742, 6.086, 18.249], [3.834, 0.531, 20.191], [7.349, 10.373, 23.877], [9.096, 6.468, 18.448], [1.483, 1.645, 14.502], [9.101, 5.084, 21.917], [2.924, 9.398, 15.211], [2.1, 10.333, 21.92], [5.6, 5.084, 21.919], [5.6, 2.359, 22.114], [7.204, 3.772, 19.683], [5.6, 3.831, 23.502], [7.348, 6.495, 22.401], [2.487, 8.617, 18.728], [0.353, 7.756, 16.631], [9.218, 3.581, 18.148], [2.1, 2.359, 22.112], [8.499, 8.985, 17.88], [3.849, 2.683, 23.927], [3.849, 1.244, 22.403], [7.279, 7.545, 18.753], [7.35, 7.932, 23.929], [2.098, 5.084, 21.918], [2.099, 9.08, 23.502], [0.198, 9.002, 19.693], [7.364, 6.243, 20.324], [0.348, 6.494, 22.4], [5.6, 9.081, 23.503], [0.348, 1.244, 22.402], [2.098, 7.611, 22.11], [3.849, 10.374, 23.878], [0.408, 6.163, 20.235], [1.748, 3.514, 18.082], [2.147, 4.67, 19.715], [6.76, 2.604, 16.573], [7.348, 1.245, 22.403], [3.848, 6.495, 22.401], [5.52, 4.886, 19.88], [0.094, 10.463, 15.854], [5.381, 8.613, 18.762], [3.957, 1.475, 16.001], [4.289, 9.931, 12.178], [7.496, 6.481, 13.728], [9.163, 2.421, 14.96], [1.676, 0.785, 18.012], [3.637, 4.186, 16.099], [0.126, 9.312, 12.828], [1.865, 6.6, 13.943], [9.564, 9.002, 16.238], [6.452, 8.366, 11.976], [2.904, 4.864, 11.115], [5.67, 1.061, 16.097], [0.299, 2.448, 12.286]]}, "structure_after_r2SCAN": {"cell_angstrom": [10.5, 10.5, 29.0], "elements": "O Si Si O O O Si O O O O Si O Si Si O Si Si O O O Si Si O O O O O O O O O Si O O O Si Si O O O Si O O O O Si O Si O Si O O O O Si O O Si Si O O Si Si O O Si O Si O O O Hf O O Hf O O Hf O O O Hf Hf Hf O O Hf O O Hf O O Hf O O O Hf O O O O O O Hf Hf O O O O O O O O O O O Hf Hf O O O O O O Hf Hf O O Hf O O Hf Hf Hf O O O O Hf O Hf Hf Hf O O O O Rb Rb O Rb Rb Rb Ti O Rb Ti O", "tags": "110111100111101011111011101101111001010000000011000001100111110010010000122122112221122122111222111111122111211212221221112122122211222221111221111111111111111", "positions_angstrom": [[1.13, 2.418, 9.635], [2.08, 8.417, 9.169], [0.545, 3.571, 8.671], [2.364, 3.767, 13.44], [0.169, 4.705, 9.771], [9.071, 2.635, 10.398], [4.134, 0.845, 11.722], [4.433, 6.752, 5.084], [5.133, 9.379, 5.58], [5.989, 9.359, 9.721], [4.836, 5.469, 9.297], [9.837, 5.826, 10.646], [8.544, 9.133, 10.235], [8.955, 9.348, 6.72], [6.668, 1.468, 12.757], [5.259, 4.156, 5.14], [4.653, 8.28, 15.315], [7.093, 9.428, 10.897], [4.981, 7.716, 13.832], [4.505, 0.994, 10.137], [8.682, 4.983, 11.508], [8.358, 6.497, 7.974], [4.872, 8.26, 12.286], [7.408, 2.898, 12.373], [2.645, 1.362, 12.015], [4.256, 7.725, 7.521], [8.947, 6.571, 9.464], [4.489, 6.953, 16.237], [6.817, 6.023, 7.898], [6.902, 0.971, 14.249], [2.646, 5.48, 18.098], [7.18, 0.377, 11.64], [4.767, 10.233, 9.145], [9.848, 2.943, 7.696], [9.446, 10.3, 7.934], [5.832, 9.276, 15.782], [4.066, 5.213, 5.518], [1.877, 2.31, 13.134], [5.896, 3.523, 7.55], [5.955, 1.586, 5.624], [10.474, 4.151, 5.407], [6.244, 3.152, 6.004], [1.408, 8.662, 7.757], [2.59, 8.597, 5.517], [10.284, 9.016, 5.795], [8.441, 7.936, 7.294], [7.966, 3.625, 11.024], [10.272, 0.445, 10.527], [6.064, 0.06, 6.238], [7.864, 3.404, 5.818], [1.165, 8.214, 6.224], [2.559, 4.74, 5.07], [1.379, 4.453, 7.573], [5.11, 1.851, 12.522], [0.677, 8.8, 9.943], [1.242, 4.994, 6.022], [0.971, 6.608, 6.053], [2.552, 6.832, 9.131], [10.505, 1.993, 10.781], [9.867, 9.759, 9.516], [3.322, 9.463, 9.269], [6.903, 4.026, 9.861], [9.262, 3.897, 6.482], [3.867, 6.323, 8.311], [3.899, 7.365, 11.472], [5.434, 0.229, 7.738], [4.122, 8.143, 5.923], [0.201, 6.634, 11.656], [6.134, 4.733, 8.611], [9.126, 5.378, 7.124], [7.634, 10.082, 6.081], [3.843, 5.244, 7.117], [2.437, 9.655, 19.648], [6.053, 6.946, 22.012], [6.051, 9.669, 21.819], [1.062, 6.778, 18.469], [9.552, 6.945, 22.011], [7.804, 4.459, 23.774], [0.716, 1.756, 18.59], [7.817, 0.417, 20.138], [9.555, 9.669, 21.82], [0.802, 2.019, 23.824], [9.552, 3.166, 23.401], [9.466, 9.524, 19.629], [4.39, 6.65, 18.216], [4.301, 4.46, 23.774], [9.55, 1.695, 22.011], [6.142, 9.694, 19.667], [4.301, 7.268, 23.826], [7.802, 2.018, 23.829], [9.561, 4.312, 19.664], [4.357, 5.684, 20.136], [4.399, 3.133, 19.569], [9.554, 8.416, 23.402], [0.803, 7.268, 23.825], [0.803, 9.71, 23.776], [6.406, 0.24, 17.981], [2.391, 0.164, 15.909], [7.857, 8.348, 20.084], [0.762, 3.053, 20.102], [9.307, 7.973, 14.76], [9.564, 0.437, 18.147], [0.776, 0.365, 20.178], [0.801, 4.46, 23.774], [2.553, 3.166, 23.4], [7.932, 1.662, 18.306], [6.183, 5.485, 18.125], [4.285, -0.088, 20.099], [7.802, 9.708, 23.776], [9.558, 5.863, 18.355], [1.768, 1.453, 14.501], [9.554, 4.419, 21.816], [3.2, 9.026, 15.235], [2.553, 9.668, 21.819], [6.053, 4.42, 21.818], [6.053, 1.695, 22.013], [7.644, 3.149, 19.626], [6.053, 3.166, 23.401], [7.802, 5.831, 22.3], [2.952, 7.979, 18.728], [0.815, 7.313, 16.598], [9.642, 2.977, 18.066], [2.553, 1.694, 22.011], [8.921, 8.392, 17.8], [4.302, 2.019, 23.827], [4.302, 0.579, 22.302], [7.726, 6.935, 18.667], [7.803, 7.267, 23.828], [2.551, 4.419, 21.818], [2.552, 8.415, 23.402], [0.641, 8.393, 19.609], [7.81, 5.612, 20.213], [0.801, 5.83, 22.3], [6.053, 8.416, 23.402], [0.801, 0.58, 22.301], [2.552, 6.946, 22.009], [4.302, 9.71, 23.777], [0.868, 5.534, 20.128], [2.164, 2.897, 17.956], [2.593, 4.048, 19.593], [7.139, 2.127, 16.573], [7.801, 0.58, 22.302], [4.302, 5.831, 22.3], [5.957, 4.268, 19.767], [0.48, 10.04, 15.728], [5.828, 8.008, 18.656], [4.324, 1.084, 15.952], [4.39, 9.85, 12.273], [7.525, 6.347, 13.717], [9.43, 2.165, 14.962], [2.103, 0.184, 17.933], [3.89, 3.797, 15.849], [0.364, 9.244, 12.768], [1.78, 6.422, 14.06], [10.014, 8.545, 16.196], [6.529, 8.307, 11.924], [2.834, 4.924, 11.133], [6.024, 0.64, 16.022], [0.383, 2.308, 12.325]]}, "run_times": ["melt and quench of 2 cells with the learned potential PET-MAD, 64 runs (159 atoms): 2,963 to 5,869 s each on 4 vCPUs (AMD EPYC, Intel Xeon).", "r²SCAN relaxation, 126 runs (159 atoms): 98 to 1,283 s each on 16 vCPUs (AMD EPYC, Intel Xeon).", "HSE06 single point, 4 runs (159 atoms): 597 to 708 s each on 16 vCPUs (AMD EPYC)."]}